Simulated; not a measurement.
{"formula": "SnS2", "space_group": "P-3m1", "property": "Seebeck coefficient against doping and temperature", "of": {"carriers": "electrons"}, "method": {"name": "Boltzmann equation at a constant relaxation time, on r²SCAN's bands with spin–orbit coupling and without rVV10", "program": "The DFT code and BoltzTraP2 26.3.1"}, "notes": ["BoltzTraP2 interpolated the bands from 405 k-points that symmetry leaves distinct, and misses further points near the edges by about 1 meV.", "Each mass is that of one parabolic band with as many electrons and the same conductivity or Seebeck coefficient.", "The values without an axis are for grains of all orientations side by side.", "While one sign of carrier conducts, the coefficient depends on how the relaxation time changes with energy, and not on its length. The second set of values has scattering in proportion to the density of states, which in doped crystals missed measurements by more, nearly always falling short, and sometimes had the wrong sign.", "The highest power factor is sought among the dopings of 10¹⁷ to 10²¹ per cm³ that give the coefficient the carriers' own sign, and leave the Fermi level within 0.5 eV of the gap.", "Doping only moves the Fermi level in the static crystal's bands, which is crude at 10²¹ per cm³. Phonon drag and polarons are left out, and whether the crystal can be so doped or so heated isn't calculated.", "The remaining notes are on the crystal's structure and ground state.", "The gap in r²SCAN+rVV10 is typically 20 to 30% too narrow, by our tests."], "caution": "Some of these results are doubtful; see the notes after them.", "structure": {"cell": {"a": 3.661, "c": 5.965}, "sites": [["Sn", "1a", 0, 0, 0], ["S", "2d", "1/3", "2/3", 0.2455]], "relaxed_in": "r²SCAN+rVV10", "starting_structure": "a measured one from the Crystallography Open Database"}, "values": {"net_doping_per_cm3": [1e+18, 1e+19, 1e+20, 1e+21], "seebeck_coefficient_microvolt_per_K": {"300 K": [-568, -371, -185, -52], "600 K": [-658, -460, -265, -96], "900 K": [-707, -509, -312, -130]}, "seebeck_coefficient_with_scattering_by_density_of_states_microvolt_per_K": {"300 K": [-511, -315, -138, -30], "600 K": [-608, -411, -220, -67], "900 K": [-662, -464, -269, -98]}, "seebeck_coefficient_by_axis_microvolt_per_K": {"a": {"300 K": [-572, -375, -189, -54], "600 K": [-662, -464, -270, -100], "900 K": [-712, -514, -317, -134]}, "c": {"300 K": [-548, -351, -163, -30], "600 K": [-626, -428, -233, -59], "900 K": [-667, -469, -272, -87]}}, "conductivity_over_relaxation_time_1e18_per_ohm_m_s": {"300 K": [0.06, 0.59, 5.8, 51], "600 K": [0.055, 0.55, 5.4, 49], "900 K": [0.052, 0.52, 5.1, 47]}, "conductivity_over_relaxation_time_by_axis_1e18_per_ohm_m_s": {"a": {"300 K": [0.075, 0.75, 7.4, 69], "600 K": [0.072, 0.72, 7.1, 67], "900 K": [0.069, 0.69, 6.8, 65]}, "c": {"300 K": [0.029, 0.29, 2.6, 15], "600 K": [0.022, 0.22, 2.1, 13], "900 K": [0.017, 0.17, 1.7, 12]}}, "undoped_seebeck_coefficient_microvolt_per_K": {"900 K": -506}, "undoped_seebeck_coefficient_with_scattering_by_density_of_states_microvolt_per_K": {"900 K": -894}, "undoped_seebeck_coefficient_by_axis_microvolt_per_K": {"a": {"900 K": -747}, "c": {"900 K": 343}}, "undoped_conductivity_over_relaxation_time_1e18_per_ohm_m_s": {"900 K": 0.00064}, "undoped_conductivity_over_relaxation_time_by_axis_1e18_per_ohm_m_s": {"a": {"900 K": 0.00074}, "c": {"900 K": 0.00042}}, "undoped_carriers_of_each_sign_per_cm3": {"900 K": 9200000000000000.0}, "fermi_level_above_the_conduction_band_bottom_eV": {"300 K": [-0.1, -0.04, 0.03, 0.19], "600 K": [-0.27, -0.15, -0.02, 0.18], "900 K": [-0.45, -0.27, -0.09, 0.16]}, "conductivity_mass_in_electron_masses": {"300 K": [0.47, 0.47, 0.48, 0.55], "600 K": [0.51, 0.51, 0.52, 0.57], "900 K": [0.55, 0.55, 0.55, 0.6]}, "seebeck_mass_in_electron_masses": {"300 K": [1.8, 1.8, 1.8, 1.7], "600 K": [1.8, 1.8, 1.8, 1.7], "900 K": [1.7, 1.7, 1.7, 1.7]}, "highest_power_factor_over_relaxation_time_1e10_W_per_m_K2_s": {"300 K": 21, "600 K": 52, "900 K": 82}, "doping_at_that_power_factor_per_cm3": {"300 K": 2e+20, "600 K": 4e+20, "900 K": 7e+20}, "seebeck_coefficient_at_that_power_factor_microvolt_per_K": {"300 K": -136, "600 K": -152, "900 K": -158}, "gap_of_these_bands_eV": 1.75}, "ground_state": {"method": "r²SCAN+rVV10", "program": "dft", "energy_above_hull_meV_per_atom": 0, "magnetic_order": "none"}, "notes_on_the_results": {"notes": ["The bands have a gap of 1.75 eV, against a gap of 1.75 eV without spin–orbit coupling.", "Within 0.3 eV of their bottom, the conduction bands have minima at a point near k = (0, 0.47, 0.32) (6 valleys). Here k is in the reciprocal axes of the conventional cell. Valleys with a barrier of under 15 meV between them count as one.", "The undoped values hang on the gap, and the coefficient above all on the assumption that electrons and holes have the same relaxation time. At 900 K they hold only for a perfect crystal, since a real one's defects can outnumber so few carriers. At 900 K the coefficient can be tens of μV/K off, since the sums count no state over 18 kT from the Fermi level. At 300 and 600 K the gap is too wide for the sums to give them."], "on_the_method": {"known_error": "In our only tests with gaps over 1 eV in r²SCAN, on three oxides and TiCoSb, whose gaps reach 2.2 eV, it fell short of all 14 measured coefficients, typically by a third."}}, "run_times": {"this_property": ["r²SCAN single point, 2 runs (3 atoms): 3 s (196 k-points) and 4 s (700 k-points) on 4 vCPUs.", "r²SCAN single point with band energies, 3 runs (3 atoms, 196 k-points): from 3 s (bands at 32 k-points) to 5 s (bands at 127 k-points) on 4 vCPUs, summing to 11 s.", "r²SCAN+SOC single point with band energies, 2 runs (3 atoms, 196 k-points): 10 s (bands at 80 k-points) and 14 s (bands at 153 k-points) on 4 vCPUs (AMD EPYC).", "r²SCAN+SOC single point with band energies (3 atoms, 196 k-points, bands at 212 k-points): 8 s on 16 vCPUs (AMD EPYC).", "BoltzTraP2, band interpolation and Boltzmann transport (3 atoms, 6 bands, 405 irreducible k-points): 13 s on 4 vCPUs (AMD EPYC).", "BoltzTraP2, band interpolation and search for valleys (3 atoms, 6 bands, 405 irreducible k-points): 10 s on 4 vCPUs (AMD EPYC).", "Together these used 6.5 vCPU-minutes."]}}